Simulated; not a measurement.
{"formula": "RbPa(BO3)2", "space_group": "C2/c", "property": "refractive index and optical absorption", "method": {"name": "r²SCAN by independent particles, moved to HSE06's gap, without excitons, local fields, phonons or spin–orbit coupling", "program": "dft", "known_error": "In our tests on 54 crystals with direct gaps over 1.2 eV, it missed the refractive index measured below the gap by 3% on average, while Abbe numbers were about a quarter too high, and absorption near the edge was often only half the measured."}, "notes": ["If p, d or f levels of Pa form a band edge, spin–orbit coupling mixes them, which can brighten a weak or forbidden transition, though not one that parity forbids, and can shrink the spread between polarisations. r²SCAN misplaces the f levels of Pa, so the transitions from or to them are unreliable.", "The onsets share the error of HSE06's gap. In our three tests on gaps that end in an empty f level, HSE06 without spin–orbit coupling lay 0 to 1.1 eV above the measured optical gap.", "Coordinates of k are in the reciprocal axes of the conventional cell.", "The remaining notes are on the crystal's structure and ground state.", "Few compounds of Pa have been made, so a missing competing phase is likelier than usual.", "Where empty 5f levels set the gap, that in r²SCAN can be far narrower than a hybrid functional's, and we haven't tested it against measurement.", "With spin–orbit coupling a gap in r²SCAN is usually too narrow, so it needn't be nearer the real one than the gap without."], "caution": "Some of these results are doubtful; see the notes after them.", "values": {"refractive_index_at_long_wavelengths": 1.71, "electronic_permittivity": 2.92, "refractive_index_at_589_nm": 1.73, "refractive_index_at_589_nm_by_polarisation": {"at 27° from c": 1.67, "along b": 1.76, "at 44° from a": 1.76}, "birefringence_at_long_wavelengths": 0.085, "birefringence_at_589_nm": 0.09, "abbe_number": 42, "onset_of_direct_absorption_at_1_per_μm_eV": 5.27, "onset_above_band_gap_eV": 0.11, "onset_of_direct_absorption_at_10_per_μm_eV": 5.7, "direct_absorption_at_589_nm_per_μm": 0, "efficiency_of_an_ideal_solar_cell_0.5_μm_thick_by_direct_absorption_percent": 0.0}, "structure": {"cell": {"a": 8.892, "b": 10.008, "c": 7.137, "beta": 106.9}, "sites": [["Rb", "4e", 0, 0.1019, 0.25], ["Pa", "4e", 0, 0.6752, 0.25], ["B", "8f", 0.205, 0.396, 0.2043], ["O", "8f", 0.0943, 0.325, 0.0648], ["O", "8f", 0.1528, 0.1615, 0.7032], ["O", "8f", 0.1754, 0.4751, 0.7487]], "relaxed_in": "r²SCAN", "starting_structure": "a calculated one from the Alexandria database"}, "ground_state": {"method": "r²SCAN", "program": "dft", "energy_above_hull_meV_per_atom": 29, "magnetic_order": "none"}, "notes_on_the_results": {"notes": ["Every transition is moved up by 1.64 eV, which makes the least direct gap 5.18 eV, as in HSE06. That is also its band gap, to within 0.02 eV.", "The transition across r²SCAN's least direct gap, at a point near k = (0.25, 0, 0.33), is forbidden or nearly so: its Kane energy 2|p|²/m is under 0.01 eV. No transition at that point up to 3.0 eV higher has a mean Kane energy of 1 eV.", "Some polarisation reaches 1 per μm at 5.19 eV, and at 5.63 eV all of them do, a spread of 0.44 eV. The first polarisation lies at 51° from c and the last along c, 53° apart. In between, the strongest absorption falls back to 1.6 per μm, at 5.29 eV.", "Up to 12 eV, the mean ε₂, smoothed by 0.1 eV, has 5 peaks, of which the lowest in energy and the most prominent are 1.4 at 5.9 eV, 3.8 at 6.6 eV, 2.0 at 8.2 eV and 2.9 at 10.5 eV.", "Spin–orbit coupling, which is left out, narrows the least direct gap by 0.21 eV, and may move the onsets by as much."]}, "run_times": {"this_property": ["HSE06 single point with band energies (20 atoms, 18 k-points, bands at 5 k-points): 97 s on 16 vCPUs (Intel Xeon).", "r²SCAN single point with independent-particle optics (20 atoms, 60 k-points, 30-point k-mesh for the optics, 152 bands, k·p interpolation between the k-points): 1.7 min on 4 vCPUs (Intel Xeon).", "r²SCAN single point with independent-particle optics (20 atoms, 60 k-points, 1 k-point for the optics, 60 empty bands): 50 s on 4 vCPUs (Intel Xeon).", "Together these used 36 vCPU-minutes."]}}